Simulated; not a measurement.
{"formula": "KNaMoO2F4", "space_group": "P4/nmm", "property": "large polarons", "method": {"name": "r²SCAN, by Fröhlich's model and Feynman's solution of it, from the band masses, the Born charges and the vibrations at Γ", "program": "dft", "known_error": "In our tests on six simple semiconductors and halides, the electrons' coupling lay within 20% of the value that follows from measurements in five (listed by Devreese, arXiv:cond-mat/0004497) and was half of it in CuCl (whose measured phonon we took from memory), and holes, edges of d or f bands and compounds of Pb, Bi or Po weren't tested."}, "notes": ["Masses are in electron masses, at the polar phonons' energy from each band edge, and α is the Fröhlich coupling. The model leaves out short-range forces, which can trap a carrier whatever its α.", "The remaining notes are on the crystal's structure and ground state.", "The gap in r²SCAN is typically 20 to 30% too narrow, by our tests."], "caution": "Some of these results are doubtful; see the notes after them.", "values": {"electron_frohlich_coupling": null, "electron_polaron_binding_meV": null, "electron_polaron_mass_m_e": null, "hole_frohlich_coupling": null, "hole_polaron_binding_meV": null, "hole_polaron_mass_m_e": null, "mean_longitudinal_polar_phonon_meV": null}, "structure": {"origin_choice": 2, "cell": {"a": 5.953, "c": 8.307}, "sites": [["K", "2a", 0.75, 0.25, 0], ["Na", "2c", 0.25, 0.25, 0.2755], ["Mo", "2c", 0.25, 0.25, 0.7593], ["O", "2c", 0.25, 0.25, 0.5489], ["O", "2c", 0.25, 0.25, 0.9789], ["F", "8j", 0.0206, 0.0206, 0.7673]], "relaxed_in": "r²SCAN", "starting_structure": "a calculated one from the Materials Project"}, "ground_state": {"method": "r²SCAN", "program": "dft", "energy_above_hull_meV_per_atom": 158, "magnetic_order": "none"}, "notes_on_the_results": {"notes": ["A vibration at Γ is imaginary, at 102i cm⁻¹, so the crystal would distort. That vibration's kinetic energy is 72% O and 25% F.", "ε∞ is 2.29. What follows is for the undistorted crystal, and leaves out any vibration that stays imaginary with the long wave's own field. By the others, 1/ε∞ − 1/ε₀, as a mean over directions, is 0.290. The longitudinal polar modes that screen most lie between 27 and 101 meV. One mean stands for them only roughly. Of all this, only ε∞ counts as a value.", "Electrons, at Z: their bands are flat in some direction, so they have no mass, and the model doesn't apply.", "Holes, at Γ: the conductivity mass is 5.3, and α uses ⟨√m⟩² = 7.8. Summed over the polar modes, α is 15.72, and with a mean phonon of 44 meV the length √(ħ/2mω) is 3.3 Å. The polaron is bound by 1270 meV, and its mass is 25000. With the band's anisotropy, the coupling is taken to add to the polaron's mass as α = 22.53 would in a round band. By direction and band, the masses run from about 1.8 to 23 or more, so one mass stands for them only roughly. The polaron's binding and mass are unsure, since so strongly coupled a carrier may well trap itself and hop, which a large polaron's model doesn't describe. None of these numbers for the holes counts as a value, since the crystal would distort."]}, "run_times": {"this_property": ["r²SCAN DFPT Γ-point phonons, permittivity and Born charges with their ground state (18 atoms, 64 k-points, further k-points of its own for the field's response): 39 s on 16 vCPUs (Intel Xeon).", "r²SCAN single point with band energies, 2 runs (18 atoms, 36 k-points, bands at 49 k-points): 4 to 12 s each on 16 vCPUs.", "Together these used 15 vCPU-minutes."]}}